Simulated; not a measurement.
{"material": "amorphous B₆₅N₃₅ at 2.547 g/cm³", "family": "covalent amorphous films", "design": {"base": "B", "second": "N", "second_percent": 35, "third": null, "third_percent": 0, "fourth": null, "fourth_percent": 0, "packing": 79}, "nominal_atomic_percent": {"B": 65.0, "N": 35.0}, "method": "One cell of this glass, which learned potentials quenched from the melt and DFT then relaxed. One cell's values scatter about the glass's. Springs hindered gas molecules from forming while it was hot, and where there is Si they also hinder any O from bonding to C or H. The density is an input. So fast a quench leaves far more dangling bonds than a real film has, and the composition may really crystallise or unmix. VASP then calculated the cells in r²SCAN+rVV10 at one k-point, without spin. A cell counts as relaxed if no force is over 0.15 eV/Å. A learned potential proposes how the ions follow a strain or a field, and directions in which it slides are pinned. That can leave one cell's modulus a fifth too high. The moduli are Voigt's averages, an upper bound. Neighbours are counted within 0.4 Å of the sum of their covalent radii but not across four-membered rings, and their means are over the atoms other than hydrogen. The mean bond length averages each kind of bond's median, and leaves out bonds to hydrogen. The formation energy is from the elements' crystals and molecules, whose runs had their own cutoff and k-meshes, with no correction. The electrons' responses are plain r²SCAN's. The spectrum is of independent electrons on a finer mesh, with the empty bands raised by HSE06's shift. The index is at 633 nm, from ε∞ in a finite field, with that spectrum's dispersion. A defect's absorption can pull a cell's index below √ε∞.", "check_against_measurements": {"summary": "Against measurements on deposited films, at their measured densities, this method's mean error, and its root-mean-square error in a change, were: Young's modulus 15% high and 31% (9 cases, and 4 with no value); index 31% high and 76% (10 cases, and 7 with no value); dielectric constant κ 4% low and 23% (13 cases, and 1 with no value). Over amorphous materials of all sorts, they were 1% high and 2% for 50 bond lengths, and 1% high and 13% for 53 coordination numbers. The index did no better than predicting no change. No formation energy or thermal conductivity was compared.", "properties": {"Young's modulus": {"bar": "missed, with an error in a change of 31%, against a bar of 22% and 143% for predicting no change", "least_change_taken_as_resolved": "37%"}, "dielectric constant κ": {"bar": "missed, with an error in a change of 23%, against a bar of 15% and 40% for predicting no change", "least_change_taken_as_resolved": "27%"}, "mean bond length": {"bar": "missed, with an error in a change of 2.7% among films, against a bar of 2% and 22% for predicting no change", "least_change_taken_as_resolved": "4%"}, "mean coordination number": {"bar": "missed, with an error in a change of 13% (15% among films), against a bar of 10% and 69% for predicting no change", "least_change_taken_as_resolved": "17%"}}, "failed": {"refractive index": "an error in a change of 76%, against a bar of 3.5% and 18% for predicting no change"}}, "atoms_in_the_cell": {"B": 65, "N": 35}, "density_g_per_cm3": 2.547, "youngs_modulus_gpa": 303.992, "mean_coordination": 3.98, "mean_bond_length_angstrom": 1.593, "formation_energy_ev_per_atom": -0.524, "pressure_gpa": 1.352, "bulk_modulus_gpa": 188.307, "shear_modulus_gpa": 123.479, "failures": [], "structure_from_the_learned_potential": {"cubic_cell_side_angstrom": 9.196, "positions_angstrom": {"B": [[3.157, 4.569, 3.692], [3.219, 8.999, 0.154], [1.773, 1.369, 1.349], [1.574, 3.547, 6.202], [4.412, 0.987, 5.049], [0.304, 3.645, 4.905], [5.568, 5.261, 3.189], [6.041, 9.023, 1.347], [8.212, 2.794, 6.78], [8.686, 5.248, 0.128], [6.656, 3.208, 7.201], [1.829, 1.031, 4.889], [3.928, 2.251, 7.667], [8.672, 1.716, 1.409], [5.181, 8.808, 5.626], [2.134, 8.31, 2.205], [5.488, 1.94, 7.146], [8.243, 9.087, 8.794], [7.585, 0.006, 7.306], [6.242, 2.228, 0.926], [5.768, 0.207, 7.299], [4.179, 2.286, 6.036], [7.878, 7.487, 5.942], [8.086, 5.104, 2.614], [7.328, 6.044, 4.916], [2.358, 2.125, 6.2], [1.995, 0.078, 7.472], [1.794, 2.698, 4.596], [0.803, 1.464, 8.527], [5.784, 3.132, 5.739], [6.098, 0.605, 4.126], [0.204, 0.365, 5.176], [1.792, 6.68, 2.985], [4.385, 3.936, 5.651], [5.131, 3.339, 8.261], [4.397, 5.195, 8.007], [4.797, 0.791, 8.568], [0.608, 5.215, 4.441], [6.413, 2.56, 4.274], [3.524, 8.239, 4.185], [4.665, 6.98, 0.347], [6.794, 5.666, 7.444], [5.565, 4.423, 6.919], [8.341, 7.357, 4.19], [0.397, 1.723, 3.751], [6.635, 8.558, 6.246], [1.876, 5.127, 8.717], [1.116, 7.317, 6.036], [0.038, 5.25, 6.813], [2.798, 7.029, 7.905], [7.295, 3.363, 2.751], [7.078, 7.082, 0.342], [0.991, 1.066, 6.637], [3.811, 1.934, 3.62], [3.027, 1.113, 8.428], [8.755, 7.851, 1.85], [4.772, 6.249, 5.36], [3.727, 5.043, 1.349], [8.184, 2.981, 4.049], [1.263, 4.921, 1.872], [6.131, 4.788, 0.732], [8.446, 1.17, 6.364], [2.384, 5.04, 6.226], [6.758, 8.909, 2.861], [7.921, 1.415, 4.682]], "N": [[0.93, 7.52, 2.168], [7.21, 5.641, 9.005], [6.656, 4.85, 2.24], [7.43, 2.328, 1.731], [5.845, 7.643, 0.741], [3.488, 7.588, 9.027], [0.075, 3.764, 6.459], [8.822, 1.144, 0.052], [4.331, 7.675, 5.196], [1.129, 5.878, 5.807], [2.917, 5.53, 7.679], [5.254, 1.775, 3.614], [0.07, 8.017, 5.252], [2.917, 3.064, 3.686], [2.91, 7.531, 3.145], [4.198, 4.997, 2.697], [0.635, 1.65, 2.269], [1.937, 1.966, 0.028], [3.192, 0.547, 4.228], [0.488, 5.29, 8.318], [5.646, 0.957, 0.608], [2.597, 0.193, 1.438], [3.619, 5.088, 5.209], [5.741, 3.425, 0.396], [5.381, 5.933, 7.022], [7.9, 8.062, 2.979], [4.74, 5.504, 0.33], [5.928, 5.814, 4.459], [9.063, 5.01, 1.513], [8.244, 7.959, 0.489], [1.705, 5.256, 3.288], [7.858, 5.978, 6.455], [1.943, 7.861, 7.096], [8.479, 5.815, 3.914], [2.322, 4.896, 0.898]]}}, "structure_relaxed_by_dft": {"cubic_cell_side_angstrom": 9.196, "positions_angstrom": {"B": [[3.151, 4.513, 3.679], [3.243, 9.004, 0.233], [1.808, 1.409, 1.4], [1.533, 3.504, 6.243], [4.292, 0.985, 5.163], [0.284, 3.592, 4.874], [5.561, 5.253, 3.186], [6.075, 8.987, 1.336], [8.218, 2.785, 6.753], [8.675, 5.258, 0.141], [6.635, 3.177, 7.138], [1.788, 0.973, 4.811], [3.951, 2.25, 7.743], [8.657, 1.724, 1.412], [5.069, 8.802, 5.678], [2.17, 8.292, 2.203], [5.46, 1.946, 7.09], [8.224, 9.068, 8.766], [7.576, 9.159, 7.232], [6.255, 2.2, 0.942], [5.737, 0.14, 7.246], [4.079, 2.317, 6.101], [7.872, 7.565, 5.88], [8.061, 5.046, 2.639], [7.313, 6.052, 4.929], [2.376, 2.052, 6.142], [2.031, 0.157, 7.456], [1.815, 2.648, 4.588], [0.852, 1.436, 8.558], [5.714, 3.164, 5.708], [6.304, 0.413, 4.207], [0.205, 0.356, 5.136], [1.833, 6.638, 2.948], [4.282, 3.922, 5.715], [5.188, 3.297, 8.275], [4.385, 5.219, 8.013], [4.869, 0.706, 8.553], [0.599, 5.168, 4.439], [6.177, 2.742, 4.129], [3.507, 8.185, 4.197], [4.65, 6.968, 0.372], [6.791, 5.77, 7.462], [5.561, 4.404, 6.903], [8.39, 7.33, 4.137], [0.45, 1.747, 3.751], [6.699, 8.932, 5.889], [1.863, 5.15, 8.728], [1.125, 7.33, 6.039], [0.034, 5.286, 6.829], [2.786, 7.085, 7.92], [7.145, 3.365, 2.822], [7.069, 7.073, 0.347], [0.985, 1.192, 6.645], [3.819, 1.813, 3.632], [3.049, 1.102, 8.479], [8.814, 7.812, 1.795], [4.75, 6.238, 5.355], [3.722, 5.011, 1.347], [8.134, 2.894, 4.12], [1.242, 4.876, 1.868], [6.132, 4.771, 0.736], [8.486, 1.162, 6.347], [2.367, 5.034, 6.251], [6.806, 8.845, 2.835], [7.898, 1.28, 4.605]], "N": [[0.99, 7.484, 2.117], [7.2, 5.635, 8.992], [6.649, 4.883, 2.233], [7.427, 2.323, 1.759], [5.835, 7.61, 0.772], [3.458, 7.593, 9.085], [0.068, 3.781, 6.483], [8.845, 1.11, 0.046], [4.267, 7.632, 5.252], [1.125, 5.884, 5.823], [2.908, 5.572, 7.682], [5.251, 1.607, 3.831], [0.092, 8.009, 5.233], [2.961, 2.991, 3.665], [2.965, 7.487, 3.108], [4.191, 4.969, 2.693], [0.639, 1.686, 2.273], [1.973, 1.991, 0.067], [3.137, 0.488, 4.233], [0.481, 5.334, 8.328], [5.673, 0.926, 0.6], [2.615, 0.212, 1.483], [3.574, 5.075, 5.212], [5.765, 3.405, 0.405], [5.382, 5.927, 7.024], [7.954, 7.985, 2.911], [4.723, 5.489, 0.32], [5.91, 5.829, 4.46], [9.043, 4.983, 1.518], [8.257, 7.914, 0.434], [1.696, 5.218, 3.285], [7.845, 6.051, 6.461], [1.932, 7.925, 7.099], [8.47, 5.792, 3.944], [2.31, 4.884, 0.895]]}}, "run_times": ["melt and quenches on learned NEPs in LAMMPS, and an anneal on PET-MAD-S 1.6, 6 runs (100 atoms): 3,308 to 3,522 s each on 4 vCPUs (Intel Xeon).", "r²SCAN+rVV10 relaxation in VASP, 5 runs (100 atoms): 243 to 571 s each on 16 vCPUs (AMD EPYC, Intel Xeon).", "r²SCAN response to a field in VASP, with no result: 2,645 s on 16 vCPUs (AMD EPYC).", "r²SCAN+rVV10 elastic constants in VASP, 5 runs (100 atoms): 588 to 1,321 s each on 16 vCPUs (AMD EPYC, Intel Xeon).", "HSE06 levels in VASP, 4 runs (100 atoms): 39 to 75 s each on 16 vCPUs (AMD EPYC, Intel Xeon).", "r²SCAN optical spectrum in VASP, 4 runs (100 atoms): 180 to 306 s each on 16 vCPUs (AMD EPYC, Intel Xeon).", "r²SCAN response to a field in VASP, 3 runs (100 atoms): 649 to 905 s each on 16 vCPUs (AMD EPYC).", "r²SCAN+rVV10 force constants in VASP, with no result, 2 runs: 338 to 401 s each on 16 vCPUs (AMD EPYC, Intel Xeon).", "r²SCAN+rVV10 force constants in VASP (100 atoms): 312 s on 16 vCPUs (Intel Xeon)."]}